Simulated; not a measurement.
{"formula": "LaNiPdGa2", "space_group": "P4/nmm", "property": "optical response and colour of a metal", "method": {"name": "r²SCAN", "program": "dft", "known_error": "In our tests on 21 metals, its reflectance near 633 nm missed the measured one by 4 percentage points in the median, but by 19 to 28 in copper, TiN and AuAl₂, and in an earlier test by 38 in VN."}, "notes": ["The spectrum is that of independent particles, without local fields or spin–orbit coupling. The free electrons' damping isn't calculated, but taken as 0.1 eV. The transitions between bands are smeared by 0.1 eV, and their lifetimes, which would smooth peaks and dips, are left out.", "A reflectance is a flat surface's at normal incidence, and the colour is that of its mirror reflection in daylight. They and ε are means over polarisations. The film is free-standing and has that mean ε, and the sunlight is AM1.5G. The sphere is far smaller than the wavelength, and a value for a range is a mean over photon energy.", "r²SCAN misplaces the f levels of La, so the transitions from or to them are unreliable.", "The lowest plasmon is taken as the first energy at which ε₁ rises through zero with an ε₂ under 2, or under 5 if that zero is sharp. The strongest peak of energy loss can lie far higher. Over 8 eV ε₁ often grazes zero, so the plasmon can be many eV wide, and another zero could have counted. Its energy hasn't been tested against measurement."], "values": {"unscreened_plasma_energy_of_free_electrons_eV": 4.31, "least_unscreened_plasma_energy_over_polarisations_eV": 2.98, "polarisation_of_plasmon_and_onset": "across c", "lowest_plasmon_eV": 13.04, "interband_onset_eV": null, "reflectance_percent": {"450 nm": 49, "550 nm": 57, "633 nm": 61, "650 nm": 62}, "permittivity_at_633_nm": {"ε1": -7.7, "ε2": 14}, "interband_ε2": {"0.5 eV": 96, "0.75 eV": 52, "1 eV": 39, "1.25 eV": 24, "1.5 eV": 19, "2 eV": 14, "3 eV": 9.0, "5 eV": 5.9}, "plasmonic_quality_−ε1/ε2_at_633_nm": 0.54, "colour_CIELAB": {"L*": 80, "a*": 2, "b*": 8, "C*": 8}, "sunlight_absorbed_by_an_opaque_piece_percent": 36, "daylight_through_a_10_nm_film_percent": 34, "width_of_hyperbolic_range_eV": 0.0, "absorption_of_a_small_sphere_in_water_um2_per_um3": {"400 to 700 nm": 24, "700 to 1350 nm": 5.3}, "mean_interband_ε2_from_800_to_2500_nm": 41}, "structure": {"origin_choice": 2, "cell": {"a": 4.343, "c": 9.835}, "sites": [["La", "2c", 0.25, 0.25, 0.2386], ["Ni", "2a", 0.75, 0.25, 0], ["Pd", "2c", 0.25, 0.25, 0.6365], ["Ga", "2b", 0.75, 0.25, 0.5], ["Ga", "2c", 0.25, 0.25, 0.8948]], "relaxed_in": "r²SCAN", "starting_structure": "a calculated one from the Open Quantum Materials Database"}, "ground_state": {"method": "r²SCAN", "program": "dft", "energy_above_hull_meV_per_atom": 14, "magnetic_order": "none"}, "notes_on_the_results": {"notes": ["The free electrons' plasma energy is 4.31 eV (4.8 across c and 3.0 along c). The plasmon is given for light polarised across c, where the crystal conducts best. That polarisation's ε₁ first rises through zero at 3.64 eV, but with an ε₂ of 7.0 that is too damped to count as a plasmon. The lowest zero that is sharp, or has little loss, is the plasmon at 13.04 eV.", "Up to 8 eV, the mean ε₂ of the transitions between bands has a local peak of 9.5 at 4.4 eV. For light polarised across c, the ε₂ of the transitions between bands is already over 1 at 0.3 eV, the lowest energy that is looked at, so no onset is given. A clear window, in which it stays under 1 just above the plasmon, is looked for only where the plasmon lies under 5 eV.", "At 633 nm, by axis, ε is −9.6 + 15i across c and −3.9 + 13i along c. Depending on the polarisation, it reflects 65% across c and 54% along c, a contrast of 11 points.", "The absorption of a small sphere of it in water has no strong, clear peak between 0.5 and 5 eV, but rises to 78 μm² per μm³ by 5 eV. The sphere's plasmon needs ε₁ near −3.5 and a small ε₂.", "From 5.48 eV to 6.15 eV, ε₁ is negative for one polarisation and positive for another, and that is the widest of several such stretches. But to count as hyperbolic it has to be larger in size than ε₂ in both, and no such range is 0.05 eV wide. Within that stretch it comes nearest at 6.00 eV, where ε is 0.50 + 5.9i across c and −0.94 + 5.3i along c.", "The remaining notes are on the crystal's structure and ground state.", "Another structure of this formula, one built by analogy with a form of LaPdPtGa₂, in space group P4/nmm too but with its atoms arranged differently, lies 8 meV per atom below the crystal."]}, "run_times": {"this_property": ["r²SCAN single point with independent-particle optics (10 atoms, 294 k-points, 147-point k-mesh for the optics, 177 bands, k·p interpolation between the k-points): 2.4 min on 4 vCPUs (Intel Xeon)."]}}